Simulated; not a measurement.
{"formula": "La3HfSb5", "space_group": "P6_3/mcm", "property": "phonon spectrum", "method": {"name": "harmonic phonons by finite displacements in r²SCAN+rVV10", "program": "The DFT code for the forces and phonopy 4.13 for the interpolation, with our own scripts for the force constants and sums", "known_error": "In our tests on crystals that r²SCAN makes metals without moments, the entropy at 298 K was typically 2% from the measured one and at worst 13% too low (13 crystals), the highest optical frequency at Γ, without any longitudinal shift, typically 4% and at worst 14% (14), and the zone's boundary wasn't tested."}, "notes": ["The force constants are from frozen waves at 4 distinct wavevectors, on a superlattice that is at least 12 Å across.", "The electrons are smeared by 0.15 eV, which weakens any anomaly that comes from the Fermi surface.", "The sums over the modes are given whether or not the crystal survives to each temperature, and leave out anharmonicity, thermal expansion and the electrons' part.", "The k-points can move a metal's low modes far: in our tests a denser mesh raised one by half in one metal, and made a large imaginary one real in another.", "An instability that the Fermi surface causes between the calculated wavevectors could be missed, as could a weak one to a uniform strain.", "The Debye temperature is that of a Debye spectrum with the same mean frequency, and can lie far from the usual one, which rests on the sound waves.", "The dispersion's lines are in the reciprocal axes of the conventional cell, and run from Γ up to the wave that doubles the primitive cell. A point with * is interpolated, which is least sure for the lowest branches, and can make a real mode imaginary.", "The values leave out spin–orbit coupling."], "structure": {"cell": {"a": 9.622, "c": 6.354}, "sites": [["La", "6g", 0.3825, 0, 0.25], ["Hf", "2b", 0, 0, 0], ["Sb", "4d", "1/3", "2/3", 0], ["Sb", "6g", 0.7437, 0, 0.25]], "relaxed_in": "r²SCAN+rVV10", "starting_structure": "a calculated one from the Materials Project"}, "values": {"has_imaginary_modes": false, "highest_frequency_cm-1": 172, "optical_frequencies_at_gamma_cm-1": [38, 63, 63, 68, 70, 70, 76, 76, 78, 78, 79, 85, 87, 87, 88, 92, 92, 93, 100, 100, 104, 106, 106, 106, 110, 115, 115, 116, 116, 119, 119, 124, 126, 126, 132, 132, 134, 134, 144, 144, 144, 144, 145, 145, 145, 145, 147, 147, 162, 162, 172], "frequencies_at_zone_boundary_cm-1": {"M": [35, 40, 44, 47, 54, 57, 62, 65, 65, 72, 72, 76, 77, 84, 85, 85, 86, 90, 90, 91, 92, 92, 103, 104, 110, 111, 111, 111, 113, 114, 116, 118, 119, 119, 121, 121, 125, 127, 129, 131, 138, 140, 140, 143, 144, 145, 146, 148, 148, 148, 150, 163, 164, 171], "A": [51, 51, 51, 51, 62, 62, 72, 72, 72, 72, 84, 84, 85, 85, 85, 85, 88, 88, 93, 93, 93, 93, 107, 107, 110, 110, 110, 110, 110, 110, 118, 118, 118, 118, 120, 120, 127, 127, 131, 131, 131, 131, 145, 145, 145, 145, 146, 146, 154, 154, 156, 156, 156, 156], "L": [55, 55, 59, 59, 61, 61, 69, 69, 75, 75, 76, 76, 80, 80, 81, 81, 90, 90, 98, 98, 102, 102, 107, 107, 107, 107, 111, 111, 115, 115, 116, 116, 116, 116, 124, 124, 125, 125, 127, 127, 130, 130, 143, 143, 143, 143, 145, 145, 152, 152, 157, 157, 158, 158]}, "dispersion_cm-1": {"(ζ, 0, 0)": {"ζ = 0": [0, 0, 0, 38, 63, 63, 68, 70, 70, 76, 76, 78, 78, 79, 85, 87, 87, 88, 92, 92, 93, 100, 100, 104, 106, 106, 106, 110, 115, 115, 116, 117, 119, 119, 124, 126, 126, 132, 132, 134, 134, 144, 144, 144, 144, 145, 145, 145, 145, 147, 147, 162, 162, 172], "ζ = 1/4*": [21, 22, 38, 45, 58, 60, 61, 66, 68, 69, 71, 76, 77, 83, 86, 89, 90, 91, 92, 93, 93, 98, 101, 105, 106, 109, 109, 109, 111, 113, 115, 118, 118, 118, 121, 127, 130, 130, 131, 132, 134, 141, 141, 143, 143, 145, 147, 147, 147, 148, 149, 162, 163, 172], "ζ = 1/2": [35, 40, 44, 47, 54, 57, 62, 65, 65, 72, 72, 76, 77, 84, 85, 85, 86, 90, 90, 91, 92, 92, 103, 104, 110, 111, 111, 111, 113, 114, 116, 118, 119, 119, 121, 121, 125, 127, 129, 131, 138, 140, 140, 143, 144, 145, 146, 148, 148, 148, 150, 163, 164, 171]}, "(ζ, ζ, 0)": {"ζ = 0": [0, 0, 0, 38, 63, 63, 68, 70, 70, 76, 76, 78, 78, 79, 85, 87, 87, 88, 92, 92, 93, 100, 100, 104, 106, 106, 106, 110, 115, 115, 116, 117, 119, 119, 124, 126, 126, 132, 132, 134, 134, 144, 144, 144, 144, 145, 145, 145, 145, 147, 147, 162, 162, 172], "ζ = 1/3*": [40, 44, 46, 46, 52, 52, 58, 58, 67, 76, 79, 79, 82, 82, 84, 84, 89, 89, 90, 91, 91, 92, 98, 98, 104, 106, 111, 113, 115, 117, 117, 119, 119, 122, 122, 123, 123, 127, 131, 133, 137, 137, 143, 143, 143, 144, 145, 145, 149, 149, 149, 164, 164, 171], "ζ = 1/2": [35, 40, 44, 47, 54, 57, 62, 65, 65, 72, 72, 76, 77, 84, 85, 85, 86, 90, 90, 91, 92, 92, 103, 104, 110, 111, 111, 111, 113, 114, 116, 118, 119, 119, 121, 121, 125, 127, 129, 131, 138, 140, 140, 143, 144, 145, 146, 148, 148, 148, 150, 163, 164, 171]}, "(0, 0, ζ)": {"ζ = 0": [0, 0, 0, 38, 63, 63, 68, 70, 70, 76, 76, 78, 78, 79, 85, 87, 87, 88, 92, 92, 93, 100, 100, 104, 106, 106, 106, 110, 115, 115, 116, 117, 119, 119, 124, 126, 126, 132, 132, 134, 134, 144, 144, 144, 144, 145, 145, 145, 145, 147, 147, 162, 162, 172], "ζ = 1/4*": [28, 28, 47, 50, 64, 64, 66, 66, 74, 75, 79, 79, 80, 80, 88, 88, 88, 90, 90, 95, 96, 96, 103, 103, 105, 105, 106, 112, 114, 114, 116, 120, 121, 121, 122, 125, 125, 129, 129, 132, 132, 138, 142, 142, 145, 145, 145, 145, 147, 154, 154, 160, 160, 165], "ζ = 1/2": [51, 51, 51, 51, 62, 62, 72, 72, 72, 72, 84, 84, 85, 85, 85, 85, 88, 88, 93, 93, 93, 93, 107, 107, 110, 110, 110, 110, 110, 110, 118, 118, 118, 118, 120, 120, 127, 127, 131, 131, 131, 131, 145, 145, 145, 145, 146, 146, 154, 154, 156, 156, 156, 156]}}, "density_of_states": {"bin_width_cm-1": 10, "percent_of_modes": [0, 0, 0, 1, 3, 5, 6, 8, 8, 8, 10, 12, 11, 6, 13, 6, 3, 0]}, "mean_frequency_cm-1": 107, "mean_frequency_by_element_cm-1": {"La": 101, "Hf": 109, "Sb": 111}, "debye_temperature_of_the_mean_frequency_K": 206, "widest_gap_cm-1": 0, "zero_point_energy_meV_per_atom": 20.0, "vibrational_free_energy_meV_per_atom": {"50 K": 19, "100 K": 12, "200 K": -15, "298 K": -54, "600 K": -219, "1000 K": -497}, "vibrational_entropy_J_per_K_mol_atoms": {"50 K": 6.5, "100 K": 18.0, "200 K": 33.5, "298 K": 43.1, "600 K": 60.3, "1000 K": 73.0}, "isochoric_heat_capacity_J_per_K_mol_atoms": {"50 K": 12.3, "100 K": 20.3, "200 K": 23.6, "298 K": 24.3, "600 K": 24.8, "1000 K": 24.9}, "isochoric_specific_heat_at_298_K_J_per_g_K": 0.182, "mean_on_site_force_constant_N_per_m": {"La": 92, "Hf": 143, "Sb": 95}, "rms_displacement_along_one_axis_at_298_K_Å": {"La": 0.09, "Hf": 0.079, "Sb": 0.087}, "rms_displacement_along_one_axis_at_0_K_Å": {"La": 0.037, "Hf": 0.032, "Sb": 0.038}, "rms_displacement_by_axis_at_298_K_Å": {"La": {"c": 0.086, "perpendicular to c": 0.092}, "Hf": {"c": 0.076, "perpendicular to c": 0.081}, "Sb": {"c": 0.088, "perpendicular to c": 0.087}}}, "measured": ["Measured: Debye temperature 232 K (calorimetric, relaxation calorimetry)."], "ground_state": {"method": "r²SCAN+rVV10", "program": "dft", "energy_above_hull_meV_per_atom": 0, "magnetic_order": "none"}, "notes_on_the_results": {"notes": ["The zone's boundary is listed only where a wave doubles the cell. The softest mode there has 46% of its kinetic energy on Sb, 30% on La and 24% on Hf, and moves the atoms mostly perpendicular to c.", "The spectrum has no gap wider than 6 cm⁻¹."]}, "run_times": {"this_property": ["r²SCAN+rVV10 single point (18 atoms, 96 k-points): 46 s on 4 vCPUs (Intel Xeon).", "r²SCAN+rVV10 single point, 31 runs: from 29 s (18 atoms, 96 k-points) to 3.9 min (36 atoms, 48 k-points) on 16 vCPUs, summing to 46 min.", "phonopy, phonon spectrum and thermal properties from given force constants (18 atoms): 2 s on 4 vCPUs (AMD EPYC).", "phonopy, phonon density of states from given force constants (18 atoms): 2 s on 4 vCPUs (AMD EPYC).", "phonopy, phonon dispersion from given force constants (18 atoms): 2 s on 4 vCPUs (AMD EPYC).", "Together these used 12 vCPU-hours."]}}